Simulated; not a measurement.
{"formula": "SbAsSe3", "space_group": "Pnma", "property": "effective masses", "method": {"name": "r²SCAN+rVV10 without spin–orbit coupling or phonons, as the bare bands' conductivity masses, averaged over each edge's carriers at 300 K", "program": "The DFT code and BoltzTraP2 26.3.1", "known_error": "In our tests against HSE06 with spin–orbit coupling, r²SCAN's mean masses were 8% off for the electrons of 12 semiconductors and 13% off for the holes of nine, which were mostly too light."}, "notes": ["The layers lie in the ab plane.", "A carrier's mass is the harmonic mean over directions.", "The distance to the next band is the least at one k-point, among the states within 0.1 eV of the edge.", "Spin–orbit coupling on its heavy atoms can change the masses markedly.", "Coordinates of k are in the reciprocal axes of the conventional cell.", "The remaining notes are on the crystal's structure and ground state.", "Without spin–orbit coupling, a narrow gap in r²SCAN+rVV10 of a compound of Sb, Te, Hg or Tl can be too wide as well as too narrow."], "structure": {"cell": {"a": 9.62, "b": 3.873, "c": 13.865}, "sites": [["Sb", "4c", 0.0292, 0.25, 0.1361], ["As", "4c", 0.147, 0.25, 0.5549], ["Se", "4c", 0.1656, 0.25, 0.9725], ["Se", "4c", 0.2992, 0.25, 0.71], ["Se", "4c", 0.5021, 0.25, 0.1199]], "relaxed_in": "r²SCAN+rVV10", "starting_structure": "a calculated one from the Alexandria database"}, "values": {"electron_mass_mₑ": 0.18, "electron_masses_by_direction_mₑ": {"along b": 0.096, "along a": 0.2, "along c": 0.85}, "electron_mass_within_layers_mₑ": 0.13, "electron_density_of_states_mass_mₑ": 0.37, "effective_density_of_conduction_states_at_300_K_per_cm3": 5.7e+18, "conduction_bottom_at": "near k = (0.45, 0, 0)", "distance_to_the_next_conduction_band_eV": 0.0, "hole_mass_mₑ": 0.78, "hole_masses_by_direction_mₑ": {"along b": 0.77, "along c": 0.77, "along a": 0.8}, "hole_mass_within_layers_mₑ": 0.78, "hole_density_of_states_mass_mₑ": 2.1, "effective_density_of_valence_states_at_300_K_per_cm3": 7.7e+19, "valence_top_at": "near k = (0.29, 0, 0)", "distance_to_the_next_valence_band_eV": 0.0}, "ground_state": {"method": "r²SCAN+rVV10", "program": "dft", "energy_above_hull_meV_per_atom": 14, "magnetic_order": "none"}, "run_times": {"this_property": ["r²SCAN+rVV10 single point with band energies, 6 runs (20 atoms, 48 k-points): from 14 s (bands at 28 k-points) to 1.9 min (bands at 320 k-points) on 16 vCPUs, summing to 6.5 min.", "r²SCAN+rVV10 single point with band energies (20 atoms, 48 k-points, bands at 1 k-point): 47 s on 4 vCPUs (Intel Xeon).", "BoltzTraP2, band interpolation and Boltzmann transport (20 atoms, 6 bands, 624 irreducible k-points): 10 s on 4 vCPUs (Intel Xeon).", "Together these used 1.8 vCPU-hours."]}}